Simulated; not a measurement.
{"formula": "LaCuO2", "space_group": "R-3m", "property": "the optical frequencies, with the atoms that move in each", "method": {"name": "lattice dynamics at Γ, starting from the crystal as relaxed in AM05", "program": "VASP 6.6.1", "run_in": "AM05", "as_run": ["VASP calculated the vibrations at Γ from displacements in AM05, for the relaxed crystal."], "in_general": "The harmonic frequencies at the zone centre of the primitive cell are calculated in the ground state's own method and magnetic order, for a metal or an insulator. They leave out the longitudinal shift, anharmonicity and the rest of the zone, so they can't show that a crystal is stable. Against 15 or more crystals' measurements, r²SCAN's and HSE06's highest frequency was typically 2 or 3% off, more if soft. Our DFT code gives the force constants, or VASP the forces on displaced atoms, from which our own scripts take them. The scripts impose the crystal's symmetry and the acoustic sum rule, and find the modes."}, "notes": ["VASP calculated the vibrations at Γ from displacements in AM05, for the relaxed crystal."], "values": {"lowest_optical_vibration_at_Γ_in_cm⁻¹": 112, "highest_vibration_at_Γ_without_the_longitudinal_shift_in_cm⁻¹": 644}, "structure": {"cell": {"a": 3.827, "c": 16.825}, "sites": [["La", "3a", 0, 0, 0], ["Cu", "3b", 0, 0, 0.5], ["O", "6c", 0, 0, 0.3933]], "relaxed_in": "AM05", "starting_structure": "a measured one from the Crystallography Open Database"}, "notes_on_the_results": {"notes": ["Optical vibrations at Γ in cm⁻¹, each with the element that has the largest share of its kinetic energy: 112 (×2, 68% Cu), 192 (42% Cu), 276 (×2, 86% O), 295 (×2, 100% O), 616 (69% O), 644 (100% O). In a polar crystal these are the transverse frequencies.", "Each element's frequency in cm⁻¹, if one of its atoms moved in every primitive cell, all in step, with the other atoms held, as a root mean square over sites and directions: La 110, Cu 228 and O 406. That leaves out the forces between an atom and its own copies, the nearest 3.8 Å away, so an atom that moved alone could be far faster. The root mean square of all the frequencies at Γ, with the three acoustic ones as zero, is 314 cm⁻¹."]}, "run_times": {"this_calculation": ["VASP, AM05 forces in one displaced cell for Γ phonons, 4 runs (4 atoms, 196 k-points): 44 to 82 s each on 16 vCPUs (AMD EPYC), summing to 3.8 min."]}}